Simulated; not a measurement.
{"material": "amorphous Si₀.₈Ti₀.₂O₂ on monolayer MoSe₂", "family": "amorphous insulators on monolayer channels", "design": {"channel": "MoSe2", "host": "Si", "guest": "Ti", "share": 0.2, "nitrogen": 0}, "what": "one periodic stack of amorphous Si₀.₈Ti₀.₂O₂ and monolayer MoSe₂, with two interfaces", "formula": "Mo12Ti9H8O94Se24Si36", "method": "A stack is periodic, with one perfect trigonal prismatic sheet of 12 formula units between the two faces of a film of the insulator. The film was melted and quenched alone by the learned potential PET-MAD, with every mass set to 25 u, and four hydrogens on each face, which extra anions balance (two H₂O in an oxide). Restraints kept it within 21 Å, the anions apart, and each hydrogen on an anion near its face. That potential, with D3's dispersion, laid the sheet on the film and set the stack's height. Then r²SCAN+rVV10 relaxed its atoms for up to about eight steps at Γ, and r²SCAN at one other k-point lined up the sheet and the film's middle by the potentials at their atoms. The insulator's edges are medians over 6 cells of the glass alone, which PET-MAD quenched and r²SCAN relaxed. They are from PBE0 with 1/ε∞ of exact exchange, in one snapshot of PET-MAD's zero-point and 300 K vibrations. The sheet is cut from the 2H crystal, as r²SCAN+rVV10 relaxes that. Its edges are the free sheet's in HSE06, each moved as spin–orbit coupling moves r²SCAN's. The code is our DFT code, but for the crystal, the spin–orbit shifts and the glass's ε∞, which are VASP's. VASP is version 6.6.1, in our patched build r9 for the channel, and its unpatched build for the permittivity. Stacks and cells of the glass are tested by their structures, with limits of our own, and those that fail are left out of the means. A stack fails if its film flew apart in the melt, if its film is polarised, if it holds a molecule of N₂, or if it partly crystallised. A cell of the glass fails for either of the last two reasons, and also counts as partly crystallised if neighbouring cations' bond-order vectors q₆ overlap by over 0.5 on average. One with a bond between two anions is also run in r²SCAN on 2×2×2 k-points, and fails unless it has a gap of at least 0.5 eV there. Any that fail several tests are counted under only one. The method's own check against measurements was made without these tests. A film counts as polarised if its ions' formal charges, such as −2 for O, add up to a dipole of over 15 e Å, or if its potential varies by over 1 eV with depth. That potential is r²SCAN's at the atoms, less the bulk glass's, averaged over each of six layers 3 Å deep, and without the part that the two surfaces share in the median of this design's films.", "check_against_measurements": {"summary": "This method failed its check, against 20 barriers for holes by photoemission on MoS₂ and WS₂ of one or more layers. A change of insulator was 1.31 eV off (root mean square), where 0.5 was allowed and predicting no change gives 1.28. The values were 1.0 eV off, and the worst, one each of TiO₂ and ZnO, 2.5 eV. Three changes of channel on silica were 0.95 eV off, against 0.57. Six conduction edges by internal photoemission were from 0.4 eV too low to 1.4 eV too high. These figures are from before hydrogen was tethered to the anions in the melt. The channel's gap, which the barrier for electrons subtracts, is unchecked, as are the density, the permittivity and the bonds.", "properties": {}}, "caveats": ["A stack has a gap if r²SCAN gives it over 0.3 eV at its one k-point. The others are averaged in, and the mean is unsound if they are the majority.", "By our own rule, a cell is partly crystallised if its cations' strongest Bragg peak is over half a perfect crystal's. Glassy ones have 0.15 to 0.4 of it, and some lie between.", "The hybrid's gaps of these glasses can miss those of real films by about 2 eV either way. Silica's is 9.9 eV against a measured 8.9 (Afanas'ev and Stesmans, 2000).", "The quick quench leaves defects in some films, such as molecules of water, or silicon with under four anions."], "caution": "Some of these results are doubtful; see the notes after them.", "this_stack": {"electron_barrier_ev": 1.26, "hole_barrier_ev": 4.697, "r2scan_gap_at_one_k_point_ev": 1.549}, "mean_of_all_stacks": {"electron_barrier_ev": 1.491, "hole_barrier_ev": 4.467, "percent_with_a_gap": 100.0}, "stacks_in_the_mean": "12 of 16", "partly_crystallised": false, "strongest_bragg_peak_of_the_cations": 0.163, "closest_pair_across_without_hydrogen": {"atoms": "Se–O", "angstrom": 3.04}, "hydrogens_on_no_anion": 0, "oxygens_with_two_or_more_hydrogens": 1, "silicons_with_under_four_anions": 0, "quench_ps": 13.8, "structure_from_learned_potential": {"lattice_angstrom": [[11.46, 0.0, 0.0], [-5.73, 9.924, 0.0], [0.0, 0.0, 27.82]], "sites_fractional": [["Mo", 0.1738, 0.6575, 0.0662], ["Se", 0.8422, 0.3257, 0.0064], ["Se", 0.8399, 0.3227, 0.1256], ["Mo", 0.3411, 0.9898, 0.0652], ["Se", 0.0057, 0.6564, 0.0076], ["Se", 0.0072, 0.6576, 0.126], ["Mo", 0.174, 0.1576, 0.0662], ["Se", 0.8409, 0.8236, 0.0066], ["Se", 0.8405, 0.8243, 0.1257], ["Mo", 0.3406, 0.4903, 0.0664], ["Se", 0.0082, 0.1581, 0.0065], ["Se", 0.0073, 0.1573, 0.1256], ["Mo", 0.5079, 0.8247, 0.0657], ["Se", 0.1738, 0.4905, 0.007], ["Se", 0.1734, 0.4905, 0.1258], ["Mo", 0.5086, 0.3237, 0.0666], ["Se", 0.1733, 0.9903, 0.0064], ["Se", 0.1755, 0.9912, 0.1249], ["Mo", 0.6744, 0.6571, 0.0662], ["Se", 0.3429, 0.3239, 0.0078], ["Se", 0.3411, 0.3239, 0.1259], ["Mo", 0.8414, 0.991, 0.066], ["Se", 0.5071, 0.6568, 0.0067], ["Se", 0.5075, 0.658, 0.1254], ["Mo", 0.6756, 0.1571, 0.0652], ["Se", 0.3402, 0.8229, 0.0061], ["Se", 0.3414, 0.8247, 0.1251], ["Mo", 0.8402, 0.49, 0.0668], ["Se", 0.508, 0.1579, 0.0061], ["Se", 0.5084, 0.1548, 0.1238], ["Mo", 0.0068, 0.8238, 0.0663], ["Se", 0.6746, 0.4902, 0.0069], ["Se", 0.6735, 0.4905, 0.1262], ["Mo", 0.0069, 0.3236, 0.0663], ["Se", 0.6749, 0.9901, 0.0058], ["Se", 0.6746, 0.9911, 0.1251], ["Si", 0.7234, 0.628, 0.578], ["Ti", 0.9665, 0.0498, 0.5542], ["Si", 0.0894, 0.7077, 0.3623], ["O", 0.9711, 0.2037, 0.5698], ["Si", 0.3536, 0.365, 0.5039], ["Ti", 0.7454, 0.0871, 0.3864], ["Ti", 0.4953, 0.0655, 0.584], ["O", 0.3819, 0.2665, 0.4705], ["O", 0.4866, 0.0451, 0.6506], ["O", 0.265, 0.6046, 0.7366], ["O", 0.0637, 0.3596, 0.767], ["O", 0.0483, 0.4029, 0.3026], ["Si", 0.4575, 0.8249, 0.5233], ["Si", 0.3792, 0.3751, 0.8743], ["Ti", 0.2157, 0.7307, 0.7551], ["O", 0.5225, 0.782, 0.4799], ["O", 0.1857, 0.8195, 0.705], ["O", 0.3653, 0.7733, 0.8687], ["O", 0.38, 0.3551, 0.5598], ["Ti", 0.8365, 0.8683, 0.4425], ["O", 0.3314, 0.8335, 0.5013], ["Si", 0.5698, 0.2134, 0.3486], ["O", 0.4335, 0.5506, 0.6254], ["O", 0.7503, 0.9393, 0.4084], ["O", 0.0553, 0.1452, 0.7907], ["O", 0.0468, 0.6372, 0.523], ["O", 0.1283, 0.7127, 0.9095], ["O", 0.5666, 0.193, 0.8083], ["O", 0.3781, 0.0074, 0.8579], ["O", 0.3679, 0.869, 0.7808], ["O", 0.1179, 0.7106, 0.4196], ["Si", 0.3365, 0.4807, 0.3775], ["Si", 0.8589, 0.3419, 0.4532], ["O", 0.8967, 0.3687, 0.6157], ["O", 0.0673, 0.4161, 0.6749], ["Si", 0.5642, 0.1425, 0.6961], ["O", 0.1996, 0.8944, 0.6119], ["O", 0.6741, 0.5152, 0.5362], ["O", 0.6527, 0.2202, 0.5815], ["O", 0.8938, 0.706, 0.4775], ["Si", 0.1048, 0.8032, 0.6556], ["O", 0.2264, 0.5688, 0.4755], ["O", 0.0326, 0.6444, 0.6399], ["O", 0.5016, 0.2697, 0.2171], ["O", 0.1455, 0.4668, 0.5592], ["Si", 0.757, 0.953, 0.6401], ["Si", 0.6532, 0.1147, 0.7936], ["O", 0.1831, 0.5262, 0.8856], ["O", 0.2768, 0.2474, 0.7297], ["O", 0.7071, 0.2641, 0.6746], ["O", 0.9867, 0.8405, 0.6604], ["O", 0.6799, 0.6914, 0.4529], ["Si", 0.1725, 0.5069, 0.3347], ["Si", 0.7037, 0.5766, 0.6931], ["O", 0.3013, 0.4132, 0.8319], ["O", 0.4789, 0.2072, 0.7183], ["O", 0.8826, 0.1682, 0.344], ["O", 0.7205, 0.507, 0.4073], ["O", 0.2642, 0.1938, 0.2592], ["O", 0.9046, 0.9743, 0.4947], ["Si", 0.1642, 0.1169, 0.7621], ["O", 0.4519, 0.6135, 0.404], ["O", 0.1278, 0.0722, 0.5754], ["O", 0.9851, 0.3535, 0.4821], ["Si", 0.8138, 0.4756, 0.3724], ["O", 0.027, 0.5524, 0.7321], ["O", 0.0386, 0.9685, 0.2373], ["O", 0.1403, 0.8625, 0.3477], ["O", 0.0511, 0.9741, 0.7368], ["O", 0.3535, 0.3509, 0.3853], ["O", 0.8272, 0.232, 0.2573], ["O", 0.8442, 0.962, 0.6879], ["O", 0.2693, 0.0929, 0.7964], ["O", 0.7997, 0.5126, 0.6984], ["O", 0.5896, 0.9851, 0.8298], ["O", 0.2357, 0.0867, 0.4027], ["O", 0.1818, 0.45, 0.3886], ["Si", 0.9837, 0.7354, 0.5261], ["Si", 0.3571, 0.3892, 0.6139], ["O", 0.5515, 0.9702, 0.548], ["O", 0.9308, 0.6124, 0.3473], ["O", 0.6108, 0.0755, 0.7378], ["O", 0.8876, 0.7195, 0.5711], ["Si", 0.4297, 0.3138, 0.7052], ["O", 0.4829, 0.424, 0.2818], ["Ti", 0.1789, 0.6954, 0.4774], ["Si", 0.4261, 0.9054, 0.8353], ["Si", 0.1796, 0.3896, 0.8706], ["O", 0.2005, 0.3255, 0.6267], ["Si", 0.7549, 0.2316, 0.6235], ["O", 0.0262, 0.1827, 0.2652], ["O", 0.0698, 0.9072, 0.8802], ["Si", 0.4105, 0.1425, 0.8279], ["O", 0.321, 0.519, 0.3206], ["Si", 0.9808, 0.2324, 0.8016], ["O", 0.2466, 0.3325, 0.9107], ["O", 0.9762, 0.9023, 0.4035], ["Si", 0.1057, 0.1, 0.272], ["O", 0.7581, 0.094, 0.6338], ["Si", 0.1104, 0.9757, 0.3708], ["O", 0.0868, 0.0538, 0.3273], ["O", 0.5172, 0.5005, 0.8949], ["O", 0.8396, 0.9401, 0.5954], ["O", 0.6039, 0.0929, 0.3562], ["O", 0.5535, 0.47, 0.7167], ["Si", 0.5237, 0.6539, 0.4564], ["Ti", 0.9332, 0.4939, 0.6728], ["Si", 0.4262, 0.2693, 0.267], ["O", 0.4173, 0.261, 0.8618], ["O", 0.7856, 0.727, 0.719], ["Ti", 0.7393, 0.5388, 0.4732], ["O", 0.1756, 0.6491, 0.3352], ["Si", 0.9449, 0.2437, 0.293], ["O", 0.6928, 0.5879, 0.6346], ["O", 0.7118, 0.3537, 0.3363], ["Si", 0.5226, 0.6989, 0.6017], ["Ti", 0.0653, 0.3522, 0.6073], ["Si", 0.2012, 0.9857, 0.5666], ["O", 0.7877, 0.4108, 0.4827], ["O", 0.6045, 0.8221, 0.6403], ["O", 0.8183, 0.1784, 0.7974], ["O", 0.1985, 0.3282, 0.4947], ["O", 0.4134, 0.3136, 0.6476], ["O", 0.4651, 0.1852, 0.305], ["O", 0.1421, 0.6712, 0.8162], ["O", 0.3603, 0.0777, 0.5553], ["O", 0.4514, 0.5191, 0.4884], ["Si", 0.1166, 0.4762, 0.7282], ["Si", 0.1353, 0.4259, 0.5025], ["Si", 0.2003, 0.6696, 0.8691], ["O", 0.4196, 0.7211, 0.5683], ["O", 0.5001, 0.2304, 0.3968], ["O", 0.6381, 0.7032, 0.5668], ["O", 0.901, 0.4211, 0.4018], ["Si", 0.3659, 0.2318, 0.4133], ["O", 0.0254, 0.2821, 0.8568], ["O", 0.7647, 0.1836, 0.44], ["O", 0.1138, 0.8855, 0.5225], ["Si", 0.9165, 0.8761, 0.7037], ["H", 0.7877, 0.2842, 0.2685], ["H", 0.5287, 0.2028, 0.2157], ["H", 0.0782, 0.9777, 0.206], ["H", 0.4205, 0.4566, 0.2874], ["H", 0.1325, 0.9525, 0.8542], ["H", 0.1045, 0.7807, 0.9002], ["H", 0.0906, 0.9771, 0.9035], ["H", 0.5119, 0.5791, 0.9036]]}, "structure_after_r2scan": {"lattice_angstrom": [[11.46, 0.0, 0.0], [-5.73, 9.924, 0.0], [0.0, 0.0, 27.82]], "sites_fractional": [["Mo", 0.1837, 0.628, 0.0674], ["Se", 0.8509, 0.295, 0.0074], ["Se", 0.8508, 0.2939, 0.127], ["Mo", 0.3504, 0.9601, 0.067], ["Se", 0.0156, 0.6262, 0.0082], ["Se", 0.0169, 0.6276, 0.1274], ["Mo", 0.1841, 0.1281, 0.0669], ["Se", 0.851, 0.7942, 0.0072], ["Se", 0.8501, 0.7942, 0.1268], ["Mo", 0.3502, 0.4607, 0.0669], ["Se", 0.0177, 0.1282, 0.0071], ["Se", 0.0173, 0.128, 0.1267], ["Mo", 0.5173, 0.7949, 0.067], ["Se", 0.1835, 0.4618, 0.0076], ["Se", 0.184, 0.4609, 0.127], ["Mo", 0.5179, 0.2947, 0.0677], ["Se", 0.1836, 0.9604, 0.0074], ["Se", 0.184, 0.9613, 0.1267], ["Mo", 0.6842, 0.6276, 0.0669], ["Se", 0.3526, 0.2941, 0.0079], ["Se", 0.3498, 0.2947, 0.1268], ["Mo", 0.8508, 0.961, 0.0669], ["Se", 0.5171, 0.628, 0.0074], ["Se", 0.5171, 0.6276, 0.1265], ["Mo", 0.685, 0.1274, 0.067], ["Se", 0.35, 0.7938, 0.0072], ["Se", 0.3509, 0.7944, 0.1269], ["Mo", 0.85, 0.4606, 0.0677], ["Se", 0.5177, 0.1279, 0.0075], ["Se", 0.5178, 0.1261, 0.1262], ["Mo", 0.0166, 0.7938, 0.0673], ["Se", 0.684, 0.4604, 0.0075], ["Se", 0.6841, 0.462, 0.1272], ["Mo", 0.0173, 0.2946, 0.0671], ["Se", 0.6843, 0.9611, 0.0071], ["Se", 0.6846, 0.9608, 0.1268], ["Si", 0.7209, 0.6389, 0.5783], ["Ti", 0.9629, 0.056, 0.5531], ["Si", 0.0883, 0.7176, 0.362], ["O", 0.972, 0.2122, 0.5688], ["Si", 0.3502, 0.3752, 0.5037], ["Ti", 0.7447, 0.0966, 0.3856], ["Ti", 0.4921, 0.076, 0.5836], ["O", 0.3811, 0.2771, 0.4711], ["O", 0.4883, 0.0646, 0.6503], ["O", 0.2524, 0.6039, 0.7308], ["O", 0.0623, 0.3726, 0.7711], ["O", 0.0442, 0.4136, 0.3027], ["Si", 0.4536, 0.8341, 0.5228], ["Si", 0.3772, 0.3719, 0.8766], ["Ti", 0.2115, 0.7329, 0.7523], ["O", 0.5182, 0.7911, 0.4793], ["O", 0.1729, 0.8187, 0.7033], ["O", 0.3642, 0.7735, 0.8635], ["O", 0.3722, 0.3637, 0.5598], ["Ti", 0.8333, 0.8769, 0.4408], ["O", 0.3282, 0.8443, 0.5011], ["Si", 0.5687, 0.2227, 0.3492], ["O", 0.4297, 0.5609, 0.6253], ["O", 0.7468, 0.9458, 0.407], ["O", 0.053, 0.1536, 0.7876], ["O", 0.0427, 0.6449, 0.5233], ["O", 0.1293, 0.714, 0.9066], ["O", 0.5642, 0.1985, 0.8085], ["O", 0.3678, 0.002, 0.8524], ["O", 0.3684, 0.8693, 0.775], ["O", 0.1136, 0.7199, 0.4196], ["Si", 0.3317, 0.4861, 0.3772], ["Si", 0.8561, 0.3509, 0.4535], ["O", 0.8955, 0.3788, 0.6111], ["O", 0.0429, 0.4023, 0.6762], ["Si", 0.5701, 0.1636, 0.695], ["O", 0.1881, 0.8895, 0.6101], ["O", 0.6734, 0.5239, 0.5375], ["O", 0.6485, 0.2313, 0.579], ["O", 0.8873, 0.7091, 0.4771], ["Si", 0.0909, 0.8008, 0.6542], ["O", 0.2238, 0.5793, 0.4757], ["O", 0.0131, 0.6409, 0.6398], ["O", 0.5099, 0.288, 0.2188], ["O", 0.1476, 0.4763, 0.5599], ["Si", 0.7526, 0.9628, 0.6383], ["Si", 0.6532, 0.124, 0.793], ["O", 0.1833, 0.5274, 0.8826], ["O", 0.276, 0.2595, 0.728], ["O", 0.7138, 0.2822, 0.6712], ["O", 0.979, 0.8468, 0.6587], ["O", 0.6769, 0.7016, 0.4525], ["Si", 0.1697, 0.5153, 0.3348], ["Si", 0.6992, 0.591, 0.6939], ["O", 0.2988, 0.4058, 0.8329], ["O", 0.4894, 0.2317, 0.7179], ["O", 0.8822, 0.1799, 0.3439], ["O", 0.7215, 0.5203, 0.4071], ["O", 0.2684, 0.2085, 0.2595], ["O", 0.9025, 0.9827, 0.4932], ["Si", 0.1644, 0.1272, 0.7602], ["O", 0.4477, 0.6193, 0.4038], ["O", 0.1206, 0.074, 0.5766], ["O", 0.9817, 0.3663, 0.4841], ["Si", 0.8132, 0.4859, 0.3724], ["O", 0.0123, 0.5499, 0.731], ["O", 0.0443, 0.9771, 0.2414], ["O", 0.1406, 0.8727, 0.3475], ["O", 0.0513, 0.9856, 0.7339], ["O", 0.3473, 0.3557, 0.386], ["O", 0.8278, 0.2347, 0.2555], ["O", 0.8426, 0.9743, 0.6854], ["O", 0.2724, 0.1038, 0.7922], ["O", 0.7885, 0.5203, 0.7015], ["O", 0.586, 0.9881, 0.8256], ["O", 0.2359, 0.0917, 0.4053], ["O", 0.1774, 0.4569, 0.3886], ["Si", 0.9781, 0.7422, 0.5254], ["Si", 0.3535, 0.3994, 0.6142], ["O", 0.5481, 0.9781, 0.5486], ["O", 0.9303, 0.6214, 0.3467], ["O", 0.6181, 0.0964, 0.7359], ["O", 0.8847, 0.7328, 0.5704], ["Si", 0.4296, 0.3299, 0.7046], ["O", 0.489, 0.4322, 0.2869], ["Ti", 0.1751, 0.7052, 0.4775], ["Si", 0.4226, 0.9048, 0.8301], ["Si", 0.1797, 0.3888, 0.8717], ["O", 0.1978, 0.3358, 0.6288], ["Si", 0.7548, 0.2427, 0.6194], ["O", 0.0307, 0.1946, 0.2668], ["O", 0.0777, 0.925, 0.8824], ["Si", 0.406, 0.1443, 0.8264], ["O", 0.3172, 0.5261, 0.3207], ["Si", 0.9798, 0.2388, 0.8029], ["O", 0.2481, 0.3381, 0.9134], ["O", 0.975, 0.9094, 0.4031], ["Si", 0.1113, 0.113, 0.2733], ["O", 0.7527, 0.1035, 0.6313], ["Si", 0.112, 0.9859, 0.3715], ["O", 0.0953, 0.0718, 0.3294], ["O", 0.5195, 0.4937, 0.8948], ["O", 0.832, 0.9473, 0.5931], ["O", 0.6024, 0.1017, 0.3571], ["O", 0.5469, 0.4881, 0.7162], ["Si", 0.5205, 0.663, 0.4559], ["Ti", 0.9131, 0.4905, 0.6737], ["Si", 0.4299, 0.2798, 0.2678], ["O", 0.4076, 0.2523, 0.8641], ["O", 0.7831, 0.7417, 0.7192], ["Ti", 0.7319, 0.5432, 0.4732], ["O", 0.176, 0.6593, 0.3359], ["Si", 0.945, 0.2535, 0.2924], ["O", 0.6931, 0.6022, 0.6351], ["O", 0.711, 0.3623, 0.3374], ["Si", 0.5181, 0.708, 0.601], ["Ti", 0.0619, 0.3595, 0.6073], ["Si", 0.1937, 0.9874, 0.5664], ["O", 0.7778, 0.4134, 0.4827], ["O", 0.5999, 0.8323, 0.6393], ["O", 0.8174, 0.1866, 0.7983], ["O", 0.1956, 0.3386, 0.4933], ["O", 0.4151, 0.3267, 0.6468], ["O", 0.4624, 0.1917, 0.3062], ["O", 0.1413, 0.6729, 0.8131], ["O", 0.3528, 0.0823, 0.5558], ["O", 0.4503, 0.5297, 0.4889], ["Si", 0.1023, 0.4744, 0.7274], ["Si", 0.1332, 0.4365, 0.503], ["Si", 0.1998, 0.6702, 0.8663], ["O", 0.4145, 0.7287, 0.5673], ["O", 0.5006, 0.2416, 0.3978], ["O", 0.633, 0.711, 0.5661], ["O", 0.9006, 0.4331, 0.4029], ["Si", 0.3644, 0.2396, 0.4141], ["O", 0.0251, 0.2792, 0.8585], ["O", 0.7667, 0.1925, 0.4398], ["O", 0.1086, 0.8925, 0.5208], ["Si", 0.9144, 0.8882, 0.7023], ["H", 0.787, 0.2893, 0.2609], ["H", 0.5004, 0.206, 0.2055], ["H", 0.0832, 0.9779, 0.2106], ["H", 0.4322, 0.4722, 0.285], ["H", 0.1715, 0.9597, 0.8741], ["H", 0.0912, 0.7703, 0.8975], ["H", 0.0802, 0.9617, 0.9139], ["H", 0.5208, 0.569, 0.9108]]}, "definitions": "The barrier for holes is the channel's valence edge less the insulator's, and that for electrons is the insulator's conduction edge less the channel's. By our own rule, the glass's valence edge passes over one filled level for every 20 anions, which in oxides usually puts it 0.2 to 0.7 eV under the highest, and with nitrogen can put it further. Its conduction edge passes over up to as many empty levels that are spread over fewer than ten atoms.", "notes_on_the_results": {"caveats": ["The barriers rest on the dipoles of the film's faces, which the potential and the assumed amount of hydrogen set, and the standard errors leave that out. The potential feels no long-range field, and nothing keeps a film unpolarised. So a stack's barriers are for the film's middle, between faces whose own can differ by up to 1 eV in the stacks that count. An insulator that is grown on a sheet may meet it quite differently, and its screening of the sheet's gap isn't included."]}, "run_times": ["r²SCAN and HSE06 on the channel in our DFT code, 2 runs (3 to 12 atoms): 10 to 58 s each on 16 vCPUs (AMD EPYC).", "melt, quench and vibrations of the glass with PET-MAD, 6 runs (120 atoms): 1,881 to 2,859 s each on 4 vCPUs (AMD EPYC).", "r²SCAN relaxation of the glass in our DFT code, 6 runs (120 atoms): 203 to 392 s each on 16 vCPUs (AMD EPYC).", "levels of the glass in our DFT code, once with HSE06 and twice with dielectric-dependent PBE0, 6 runs (120 atoms): 291 to 526 s each on 16 vCPUs (AMD EPYC, Intel Xeon).", "melt and quench of the film with PET-MAD, 16 runs (147 atoms): 1,664 to 4,268 s each on 4 vCPUs (AMD EPYC).", "relaxation of the sheet on the film with PET-MAD and D3, 16 runs (183 atoms): 338 to 1,310 s each on 4 vCPUs (AMD EPYC).", "r²SCAN+rVV10 relaxation of the stack in our DFT code, 16 runs (183 atoms): 90 to 190 s each on 16 vCPUs (AMD EPYC, Intel Xeon)."]}